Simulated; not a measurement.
{"formula": "K3Sr(PO4)2", "space_group": "C2/m", "property": "Bader charges", "method": {"name": "r²SCAN, with Bader's analysis of the density", "program": "our DFT code", "known_error": "In our tests on over 100 crystals, our DFT code's and VASP's mean charges of an element differed by 0.01 e in the median, and by about 0.3 e at most, in perchlorates, where our DFT code's match a calculation with all the electrons."}, "notes": ["Sites are numbered by element in the order of the structure's list, and are given only where an element's atoms differ by 0.05 e or more.", "A Bader charge is not an oxidation state: in a salt it's usually smaller, and in an alloy it also counts how the atoms share the space.", "Our own script averages the atoms' charges, and gives any maximum of the density on a bond between two like atoms of a non-metal or metalloid to those atoms.", "The remaining notes are on the crystal's structure and ground state.", "Where the moments lie on non-metals, the gap in r²SCAN can be far narrower than a hybrid functional's.", "r²SCAN can choose the wrong magnetic order, or give one to a crystal that really has none."], "caution": "The crystal's structure or ground state is in some doubt; see the notes after the results.", "values": {"mean_charges_e": {"K": 0.87, "Sr": 1.67, "P": 3.86, "O": -1.5}, "charges_of_unlike_sites_e": {"O1": -1.54, "O2": -1.28, "O3": -1.59}, "mean_basin_volumes_Å3": {"K": 19.5, "Sr": 16.3, "P": 2.8, "O": 17.3}}, "structure": {"cell": {"a": 10.132, "b": 5.82, "c": 7.472, "beta": 96.3}, "sites": [["K", "2a", 0, 0, 0], ["K", "4i", 0.3306, 0, 0.3064], ["Sr", "2c", 0, 0, 0.5], ["P", "4i", 0.345, 0, 0.7663], ["O", "4i", 0.1923, 0, 0.7358], ["O", "4i", 0.3807, 0, 0.9747], ["O", "8j", 0.0991, 0.2842, 0.3169]], "relaxed_in": "r²SCAN", "starting_structure": "a calculated one from the Alexandria database"}, "ground_state": {"method": "r²SCAN", "program": "our DFT code", "energy_above_hull_meV_per_atom": 69, "magnetic_order": "antiferromagnetic", "kind_of_order_is_decided_in_this_method": false}, "notes_on_the_results": {"notes": ["The remaining notes are on the crystal's structure and ground state.", "The crystal's relaxation began in space group P-3m1 with 14 atoms in the primitive cell, and didn't keep that symmetry.", "The magnetic order is undecided, since the lowest states are too close to rank with confidence.", "The gap depends on the order: in r²SCAN and on the same k-points, another state, with a net moment of 1.0 μB per formula unit, has a gap that is 0.12 eV narrower."]}, "run_times": {"this_property": ["Our DFT code, r²SCAN single point with Bader charges (28 atoms, 192 k-points, spin-polarised): 1.7 min on 16 vCPUs (Intel Xeon)."]}}